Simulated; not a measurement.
{"formula": "SrGa2Sb2O7", "space_group": "R32", "property": "Pockels effect", "method": {"name": "r²SCAN perturbation theory for χ⁽²⁾, the Raman tensors, the Born charges and the vibrations at Γ, in a clamped cell at 0 K and at low optical frequency", "program": "The DFT code, with our own scripts for combining those by Veithen, Gonze and Ghosez's formula", "known_error": "The error of these figures isn't known, since our tests against measurement counted no such run."}, "notes": ["The values leave out spin–orbit coupling.", "The remaining notes are on the crystal's structure and ground state.", "The gap in r²SCAN is typically 20 to 30% too narrow, by our tests."], "values": {"largest_r_pm_per_V": null, "largest_n3r_pm_per_V": null, "largest_n3r_over_the_permittivity_along_the_field_pm_per_V": null}, "structure": {"cell": {"a": 5.422, "c": 23.914}, "sites": [["Sr", "3a", 0, 0, 0], ["Ga", "6c", 0, 0, 0.4249], ["Sb", "6c", 0, 0, 0.2232], ["O", "3b", 0, 0, 0.5], ["O", "18f", 0.0102, 0.6267, 0.9343]], "relaxed_in": "r²SCAN", "starting_structure": "a calculated one, made by putting other elements into a structure from the Materials Project or the Crystallography Open Database and relaxing it with the learned potential PET-OMat"}, "ground_state": {"method": "r²SCAN", "program": "dft", "energy_above_hull_meV_per_atom": 32, "magnetic_order": "none"}, "notes_on_the_results": {"notes": ["This run failed a check, so its figures are only in these notes, as calculated, and aren't given as values. The clamped permittivity, which follows the same vibrations, rests on a polar vibration so soft, at 36 cm⁻¹, that a small error in the forces would change it by more than a fifth. That vibration's kinetic energy is 60% O, 23% Sb and 17% Ga.", "The electrons' response keeps r²SCAN's own gap, which is about 3.6 eV on its k-mesh, though a mesh can miss the band edges. The cell is clamped, as above its acoustic resonances, so the part that a piezoelectric strain adds is left out.", "r in pm/V, with its electrons' and its ions' parts in brackets, and x along a and z along c: r₁₁ = +3.37 (+0.91, +2.46), r₄₁ = +0.28 (0.00, +0.28), and symmetry gives the rest.", "The largest coefficient for any polarisation of the light and direction of the field is 3.40 pm/V, for light polarised at θ = 85° from z and φ = 30° from x, and a field along b. The clamped permittivity along that field is 20.0.", "Of that coefficient, taken as positive, the electrons give +0.90 pm/V and the ions +2.49. The ions' largest parts come from the vibrations at 60 cm⁻¹ (+0.92 pm/V, with its kinetic energy 48% on O and 45% on Sb), 120 cm⁻¹ (+0.89 pm/V, with 81% on Sr) and 36 cm⁻¹ (+0.76 pm/V, with 60% on O, 23% on Sb and 17% on Ga). With the force constants stiffer by an assumed error of 0.06 eV/Å², the largest r would be about 2.99 pm/V. With them as much softer, it could change far more.", "The electrons' refractive index n at low frequency is 1.901 for light polarised across c and 1.753 along it. A field E changes the refractive index n by −n³rE/2.", "The product n³r reaches 23.3 pm/V, for about the same light and field as r.", "The ratio of n³r to the clamped permittivity along the field reaches 1.26 pm/V, for light polarised at θ = 86° from z and φ = 30° from x, and a field at θ = 42° from z and φ = −60° from x. There n is 1.900, the clamped permittivity is 12.3, and r is 2.26 pm/V, of which the electrons give +0.60 pm/V and the ions +1.66. The ions' largest parts come from the vibrations at 60 cm⁻¹ (+0.65 pm/V, with its kinetic energy 48% on O and 45% on Sb) and 120 cm⁻¹ (+0.59 pm/V, with 81% on Sr). With the force constants stiffer by an assumed error of 0.06 eV/Å², the r in the largest n³r over the permittivity would be about 2.00 pm/V. With them as much softer, it could change far more."]}, "run_times": {"this_property": ["r²SCAN DFPT Raman tensors and χ⁽²⁾ with their ground state (12 atoms, 3×3×3 k-mesh, 4×4×4 k-mesh for the density and further k-points of its own for the field's response): 32 s on 16 vCPUs (AMD EPYC).", "r²SCAN DFPT Γ-point phonons, permittivity and Born charges with their ground state (12 atoms, 49 k-points, further k-points of its own for the field's response): 15 s on 16 vCPUs (AMD EPYC).", "Together these used 13 vCPU-minutes."]}}